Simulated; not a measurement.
{"formula": "SrLaCuSe3", "space_group": "Pnma", "property": "Bader charges", "method": {"name": "r²SCAN+rVV10, with Bader's analysis of the density", "program": "our DFT code", "known_error": "In our tests on over 100 crystals, our DFT code's and VASP's mean charges of an element differed by 0.01 e in the median, and by about 0.3 e at most, in perchlorates, where our DFT code's match a calculation with all the electrons."}, "notes": ["Sites are numbered by element in the order of the structure's list, and are given only where an element's atoms differ by 0.05 e or more.", "A Bader charge is not an oxidation state: in a salt it's usually smaller, and in an alloy it also counts how the atoms share the space.", "Our own script averages the atoms' charges, and gives any maximum of the density on a bond between two like atoms of a non-metal or metalloid to those atoms.", "The remaining notes are on the crystal's structure and ground state.", "r²SCAN+rVV10 puts Cu's and Ag's filled d levels too high, so such a compound's gap is typically 0.6 to 1.1 eV too narrow, and can close."], "structure": {"cell": {"a": 8.546, "b": 4.159, "c": 16.811}, "sites": [["Sr", "4c", 0.2376, 0.25, 0.0341], ["La", "4c", 0.4106, 0.25, 0.787], ["Cu", "4c", 0.3758, 0.25, 0.3635], ["Se", "4c", 0.1136, 0.25, 0.4218], ["Se", "4c", 0.3166, 0.25, 0.2203], ["Se", "4c", 0.4892, 0.25, 0.607]], "relaxed_in": "r²SCAN+rVV10", "starting_structure": "a calculated one from the Materials Project"}, "values": {"mean_charges_e": {"Sr": 1.5, "La": 1.83, "Cu": 0.3, "Se": -1.21}, "charges_of_unlike_sites_e": {"Se1": -1.25, "Se2": -1.22, "Se3": -1.17}, "mean_basin_volumes_Å3": {"Sr": 19.1, "La": 21.7, "Cu": 14.3, "Se": 31.4}}, "ground_state": {"method": "r²SCAN+rVV10", "program": "our DFT code", "energy_above_hull_meV_per_atom": 12, "magnetic_order": "none"}, "notes_on_the_results": {"notes": ["The remaining notes are on the crystal's structure and ground state.", "The crystal lies 12 meV per atom above another structure of this formula, one built by analogy with a form of SrLaCuS₃, in space group Pnma too but with its atoms arranged differently."]}, "run_times": {"this_property": ["Our DFT code, r²SCAN+rVV10 single point with Bader charges (24 atoms, 80 k-points): 40 s on 16 vCPUs (Intel Xeon)."]}}